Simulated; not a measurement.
{"formula": "YAuIn", "space_group": "P-62m", "property": "Raman spectrum", "method": {"name": "harmonic modes at Γ, from force constants by perturbation theory in r²SCAN", "program": "The DFT code, with our own scripts for the modes and their symmetries", "known_error": "In our tests on 8 metals, half of 23 measured Raman lines were met within 2.1%, but three were 13 to 15% off."}, "notes": ["The lines' areas aren't calculated.", "The k-points can move a metal's low modes far: in our tests a denser mesh raised one by half in one metal, and made a large imaginary one real in another.", "The values leave out spin–orbit coupling."], "caution": "Some of these results are doubtful; see the notes after them.", "values": {"lines_allowed_by_symmetry": 10, "strongest_line_cm-1": null, "strongest_line_percent_of_area": null, "strongest_line_efficiency_1e-9_per_cm_per_sr": null, "total_efficiency_1e-9_per_cm_per_sr": null, "lines": [{"frequency_cm-1": 70, "symmetry": "E′", "kinetic_energy_and_motion": "Au 76%, In 22%"}, {"frequency_cm-1": 84, "symmetry": "E′", "kinetic_energy_and_motion": "Au 87%"}, {"frequency_cm-1": 100, "symmetry": "A1′", "kinetic_energy_and_motion": "Y 56%, In 44%"}, {"frequency_cm-1": 102, "symmetry": "E″", "kinetic_energy_and_motion": "In 82%, Y 18%"}, {"frequency_cm-1": 121, "symmetry": "E′", "kinetic_energy_and_motion": "Au 51%, In 30%, Y 19%"}, {"frequency_cm-1": 122, "symmetry": "E″", "kinetic_energy_and_motion": "Y 82%, In 18%"}, {"frequency_cm-1": 126, "symmetry": "E′", "kinetic_energy_and_motion": "Y 75%, In 17%"}, {"frequency_cm-1": 140, "symmetry": "E′", "kinetic_energy_and_motion": "In 66%, Au 25%"}, {"frequency_cm-1": 160, "symmetry": "E′", "kinetic_energy_and_motion": "Y 66%, In 31%"}, {"frequency_cm-1": 167, "symmetry": "A1′", "kinetic_energy_and_motion": "In 56%, Y 44%"}], "optical_modes_by_where_symmetry_allows_them": {"Raman": "2A1′ + 2E″", "infrared": "3A2″", "Raman and infrared": "6E′", "neither Raman nor infrared": "A1″ + 2A2′"}}, "structure": {"cell": {"a": 7.756, "c": 3.935}, "sites": [["Y", "3f", 0.4033, 0, 0], ["Au", "1a", 0, 0, 0], ["Au", "2d", "1/3", "2/3", 0.5], ["In", "3g", 0.7378, 0, 0.5]], "relaxed_in": "r²SCAN", "starting_structure": "a measured one from the Crystallography Open Database"}, "ground_state": {"method": "r²SCAN", "program": "dft", "energy_above_hull_meV_per_atom": 0, "magnetic_order": "none"}, "notes_on_the_results": {"notes": ["In r²SCAN the crystal has no gap, so any laser would be in resonance.", "A separate calculation of its harmonic spectrum, by frozen waves, found no imaginary mode at its own wavevectors.", "The remaining notes are on the crystal's structure and ground state.", "Learned potentials relaxed some other structures of this formula and put them higher, and DFT didn't calculate them, so one may still be lower."]}, "run_times": {"this_property": ["r²SCAN DFPT Γ-point phonons with their ground state (9 atoms, 637 k-points): 16 min on 16 vCPUs (AMD EPYC)."]}}